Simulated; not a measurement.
{"formula": "AgICl", "space_group": "C2/m", "property": "plasma frequency and Fermi velocity", "method": {"name": "r²SCAN+rVV10", "program": "The DFT code and BoltzTraP2 26.3.1", "known_error": "In our tests on 28 metals, its plasma frequencies missed the measured ones by 13% in the median and were mostly too high, most of all in the magnets Fe and FeSn, at 1.7 and 2.6 times the measured."}, "notes": ["BoltzTraP2 interpolated the bands from 896 irreducible k-points. The sums over the Fermi surface are at 300 K, without spin–orbit coupling. The plasma frequency is Drude's, unscreened. All electrons are taken to have one mean free path λ, which isn't calculated. Correlations that make electrons heavier are left out."], "caution": "Some of these results are doubtful; see the notes after them.", "structure": {"cell": {"a": 12.07, "b": 3.919, "c": 7.197, "beta": 89.81}, "sites": [["Ag", "4i", 0.2458, 0, 0.2703], ["I", "4i", 0.3959, 0, 0.874], ["Cl", "4i", 0.1377, 0, 0.6283]], "relaxed_in": "r²SCAN+rVV10", "starting_structure": "a calculated one from the Alexandria database"}, "values": {"plasma_frequency_eV": 0.45, "rms_fermi_velocity_1e5_m_per_s": 1.38, "resistivity_times_mean_free_path_1e-16_ohm_m2": 362, "lowest_plasma_frequency_eV": 0.18, "highest_plasma_frequency_eV": 0.66, "resistivity_times_mean_free_path_along_best_axis_1e-16_ohm_m2": 186, "resistivity_times_mean_free_path_along_worst_axis_1e-16_ohm_m2": null}, "ground_state": {"method": "r²SCAN+rVV10", "program": "dft", "energy_above_hull_meV_per_atom": 55, "magnetic_order": "none"}, "notes_on_the_results": {"notes": ["The plasma frequency is 0.66 eV along b, 0.38 at 4° from [101] and 0.18 at 27° from the normal to the ab plane, with a root mean square of 0.45. On their own k-mesh, these sums have 0.12 states per eV and atom at the Fermi level.", "The resistivity times λ is 186 × 10⁻¹⁶ Ω m² along b, 444 at 5° from [101] and 1500 at 25° from the normal to the ab plane, with a harmonic mean of 362. A product of over 999 isn't given as a value, since it is only rough, and the k-mesh's noise can make it far too low.", "A plasma frequency under 0.2 eV may be mostly the k-mesh's noise.", "In this method it has few carriers, whose number rests on a slight overlap of the bands, so these figures are only rough.", "The remaining notes are on the crystal's structure and ground state.", "The crystal's strongest bonds, judged by their lengths, formed layers before its relaxation, and now form a three-dimensional network.", "The ground state's bands, in r²SCAN+rVV10, touch or overlap only slightly, and that functional can close a real gap.", "Spin–orbit coupling takes the ground state's density of states at the Fermi level from 0.16 to 0.21 per eV per atom."]}, "run_times": {"this_property": ["r²SCAN+rVV10 single point with band energies, 5 runs (6 atoms, 288 k-points): from 8 s (bands at 124 k-points) to 19 s (bands at 896 k-points) on 16 vCPUs (Intel Xeon), summing to 62 s.", "BoltzTraP2, band interpolation and Boltzmann transport, 3 runs (6 atoms, 3 bands): from 2 s (124 irreducible k-points) to 4 s (353 irreducible k-points) on 4 vCPUs (AMD EPYC), summing to 9 s.", "Together these used 17 vCPU-minutes."]}}